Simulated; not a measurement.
{"formula": "FeCo2Ge2", "space_group": "Pmma", "property": "band gap", "method": {"name": "HSE06, without phonons or spin–orbit coupling", "program": "dft", "known_error": "In our tests HSE06 closed several narrow gaps, of up to 0.3 eV, and an optical one of 0.75 eV. A zero can also be false where the real crystal has a lower symmetry."}, "notes": ["The remaining notes are on the crystal's structure and ground state.", "r²SCAN puts the magnetic metals Cr, Fe and Co too low in energy beside many of their compounds, so one that has been made can seem unstable, most of all where that element is among its competing phases.", "r²SCAN can give a metal moments that are too large, or that the real one lacks, and can choose the wrong order."], "caution": "The crystal's structure or ground state is in some doubt; see the notes after the results.", "structure": {"cell": {"a": 4.974, "b": 3.788, "c": 6.719}, "sites": [["Fe", "2a", 0, 0, 0], ["Co", "2d", 0, 0.5, 0.5], ["Co", "2f", 0.25, 0.5, 0.165], ["Ge", "2e", 0.25, 0, 0.3828], ["Ge", "2f", 0.25, 0.5, 0.8044]], "relaxed_in": "r²SCAN", "starting_structure": "a calculated one from the Alexandria database"}, "values": {"band_gap_eV": 0.0}, "ground_state": {"method": "r²SCAN", "program": "dft", "energy_above_hull_meV_per_atom": 110, "band_gap_eV": 0.0, "magnetic_order": "ferromagnetic", "kind_of_order_is_decided_in_this_method": false}, "notes_on_the_results": {"notes": ["Neither spin has a gap at the Fermi level in HSE06.", "The remaining notes are on the crystal's structure and ground state.", "The magnetic order is undecided, since the lowest states are too close to rank with confidence."]}, "run_times": {"this_property": ["HSE06 single point with band energies (10 atoms, 120 k-points, bands at 12 k-points, spin-polarised): 14 min on 16 vCPUs (AMD EPYC).", "HSE06 single point, with its SCF unconverged, 2 runs (10 atoms, 120 k-points, spin-polarised): 1.7 to 2.2 min each on 16 vCPUs (AMD EPYC).", "Together these used 4.8 vCPU-hours."]}}